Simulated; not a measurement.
{"formula": "Y2NiRuGa4", "space_group": "Amm2", "property": "Mössbauer parameters", "of": {"nucleus": "99Ru"}, "method": {"name": "r²SCAN", "program": "dft", "known_error": "In our tests its isomer shifts missed 11 measured ones by 0.06 mm/s on average, of a range of 1.9."}, "notes": ["The parameters are for atoms at rest. Velocities are for the γ ray of 89.4 keV. The coupling is eQVzz, for the excited level's tabulated quadrupole moment Q of +231 mb (Stone, IAEA, INDC(NDS)-0833, 2021).", "The isomer shift is against Ru metal, from the density at the nucleus by a straight line that is fitted to the measured shifts of 11 sites. Four of those are complex ions, which we calculated in salts of our own choice. We haven't compared this nucleus's calculated couplings with measured ones."], "values": {"sites": {"Ru": {"isomer_shift_mm_per_s": -0.26, "quadrupole_coupling_mm_per_s": 0.21, "Vzz_1e21_V_per_m2": 2.76, "asymmetry": 0.7, "Vzz_axis": "along c (towards a neighbouring Y)"}}}, "structure": {"cell": {"a": 6.817, "b": 4.111, "c": 10.148}, "sites": [["Y", "2a", 0, 0, 0], ["Y", "2b", 0.5, 0, 0.1396], ["Ni", "2a", 0, 0, 0.2806], ["Ru", "2b", 0.5, 0, 0.8596], ["Ga", "4c", 0.1867, 0, 0.7167], ["Ga", "4c", 0.2959, 0, 0.4216]], "relaxed_in": "r²SCAN", "starting_structure": "a calculated one from the Open Quantum Materials Database"}, "ground_state": {"method": "r²SCAN", "program": "dft", "energy_above_hull_meV_per_atom": 30, "magnetic_order": "none"}, "notes_on_the_results": {"notes": ["By Löwdin's projections, Ru's d orbitals hold 7.57 electrons, and dxy + dx²−y² − (dxz + dyz)/2 − dz² is −0.07, with z along the axis of Vzz. These counts move charge from anions to cations, so they compare only between sites with like neighbours, and to about 0.03 electron. A positive imbalance makes Vzz more positive, but uneven p orbitals, which aren't counted, often outweigh it."]}, "run_times": {"this_property": ["r²SCAN single point with electric field gradients, 2 runs (8 atoms): 26 s (1,344 k-points) and 53 s (2,880 k-points) on 16 vCPUs (AMD EPYC).", "r²SCAN single point (8 atoms, 600 k-points): 68 s on 4 vCPUs (AMD EPYC).", "Together these used 26 vCPU-minutes."]}}